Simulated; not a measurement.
{"formula": "NbRhTe2", "space_group": "P2_1/c", "property": "electric field gradients and quadrupole couplings", "method": {"name": "r²SCAN+rVV10", "program": "dft", "known_error": "In our tests on 74 crystals, 83 quadrupole couplings of various elements lay typically 10% from the measured ones, and within 25% four times in five, though small ones can be far off."}, "notes": ["The gradients are for atoms at rest. Vzz is the tensor's principal value of largest size. A coupling is the size of eQVzz/h, for the isotope's tabulated quadrupole moment Q (Stone, IAEA, INDC(NDS)-0833, 2021). A site's number counts its element's sites in the structure's order.", "Spin–orbit coupling is left out, which can move the gradients at and beside Te. In our tests it moved some heavy elements' by next to nothing, and Bi's in Bi₂Se₃ by over half."], "caution": "Some of these results are doubtful; see the notes after them.", "structure": {"cell": {"a": 8.282, "b": 6.39, "c": 8.059, "beta": 115.43}, "sites": [["Rh", "4e", 0.1159, 0.1517, 0.0612], ["Nb", "4e", 0.0233, 0.527, 0.8185], ["Te", "4e", 0.2302, 0.743, 0.1525], ["Te", "4e", 0.3229, 0.2317, 0.4107]], "relaxed_in": "r²SCAN+rVV10", "starting_structure": "a calculated one from the Alexandria database"}, "values": {"sites": {"Rh": {"Vzz_1e21_V_per_m2": 6.87, "asymmetry": 0.3}, "Nb": {"Vzz_1e21_V_per_m2": 9.6, "asymmetry": 0.66, "Vzz_axis": "at 84° to its shortest bond (to Rh)", "isotope": "93Nb", "quadrupole_coupling_size_MHz": 74.3, "highest_NQR_line_MHz": 11.9}, "Te1": {"Vzz_1e21_V_per_m2": 22.1, "asymmetry": 0.46}, "Te2": {"Vzz_1e21_V_per_m2": -17.1, "asymmetry": 0.5}}}, "ground_state": {"method": "r²SCAN+rVV10", "program": "dft", "energy_above_hull_meV_per_atom": 35, "magnetic_order": "none"}, "notes_on_the_results": {"notes": ["By Löwdin's projections, Nb's d orbitals hold 4.28 electrons, and dxy + dx²−y² − (dxz + dyz)/2 − dz² is +0.18, with z along the axis of Vzz. These counts move charge from anions to cations, so they compare only between sites with like neighbours, and to about 0.03 electron. A positive imbalance makes Vzz more positive, but uneven p orbitals, which aren't counted, often outweigh it.", "At Rh, Te1 and Te2, a coarser mesh of k-points may change the gradient by up to a quarter, or by 0.04 × 10²¹ V/m² where it is small.", "The remaining notes are on the crystal's structure and ground state.", "Learned potentials relaxed some other structures of this formula and put them higher, and DFT didn't calculate them, so one may still be lower."]}, "run_times": {"this_property": ["r²SCAN+rVV10 single point with electric field gradients, 2 runs (16 atoms): 55 s (240 k-points) and 73 s (480 k-points) on 16 vCPUs (Intel Xeon).", "r²SCAN+rVV10 single point (16 atoms, 240 k-points): 61 s on 16 vCPUs (Intel Xeon).", "Together these used 50 vCPU-minutes."]}}